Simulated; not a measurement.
{"formula": "ErAu2", "space_group": "I4/mmm", "property": "relaxed structure and ground state", "method": {"name": "revPBE+D3", "program": "our DFT code", "in_general": "The crystal is relaxed with density functional theory in our DFT code, a plane-wave PAW code, using revPBE+D3, with spin. That is revPBE, a GGA functional, with the D3(BJ) correction for dispersion forces. DFT starts from a learned potential's guess (PET-MAD or PET-OMat) where that lies near the starting structure, and from the starting structure too where the guess goes far. A few collinear magnetic orders are tried wherever a moment survives, and the relaxation keeps the starting symmetry unless such an order lowers it. All this is at 0 K, for perfectly ordered crystals, without zero-point energy, spin–orbit coupling or a Hubbard U.", "caveats": ["Holding 4f in the core can leave false steps in formation energy against La and Lu, which keep it in the valence. We haven't measured them in revPBE+D3. A frozen 4f shell overstates the lanthanides' contraction. In our r²SCAN tests against measured cells, insulators' volumes were typically 2% too large with Pr or Nd and 1 to 2% too small with Dy to Tm, against 0.5% too large with Y, La or Lu.", "Our PAW files hold the 4f electrons of Er in the core, as those of a trivalent ion, so its 4f moments and levels are left out unless a method treats that shell by name."]}, "notes": ["Er is calculated as trivalent, with its 4f electrons held in the core, so their moment and levels are left out. Its PAW file is pslibrary's, regenerated by Quantum ESPRESSO 7.5's atomic code with an added f projector that was set by agreement with VASP.", "Holding 4f in the core can leave false steps in formation energy against La and Lu, which keep it in the valence. We haven't measured them in revPBE+D3. A frozen 4f shell overstates the lanthanides' contraction. In our r²SCAN tests against measured cells, insulators' volumes were typically 2% too large with Pr or Nd and 1 to 2% too small with Dy to Tm, against 0.5% too large with Y, La or Lu."], "values": {"volume_Å3_per_atom": 19.66, "density_g_per_cm3": 15.8, "formation_energy_eV_per_atom": -0.868, "band_gap_eV": 0.0, "magnetic_order_without_4f_moments": "none"}, "structure": {"cell": {"a": 3.638, "c": 8.914}, "sites": [["Er", "2a", 0, 0, 0], ["Au", "4e", 0, 0, 0.3348]], "relaxed_in": "revPBE+D3", "starting_structure": "a measured one from the Crystallography Open Database", "before_relaxation": {"space_group": "I4/mmm", "cell": {"a": 3.662, "c": 8.92}, "sites": [["Er", "2a", 0, 0, 0], ["Au", "4e", 0, 0, 0.333]]}}, "measured": ["Measured at an unlisted temperature: a = 3.662 Å and c = 8.920 Å (Atoji, The Journal of Chemical Physics, 1972; COD 1510393). The relaxed volume is 1.4% smaller. In the measured cell, the relaxed fractional coordinates put every atom within 0.02 Å of its measured place."], "notes_on_the_results": {"notes": ["Relaxed ErAu₂: space group I4/mmm, 3 atoms in the primitive cell, 19.66 Å³ per atom, 15.80 g/cm³", "Neighbours: Er has 10 Au (8 at 2.96 and 2 at 2.98 Å) and 4 Er at 3.64 Å. Au has 5 Au (1 at 2.94 and 4 at 2.98 Å) and 5 Er (4 at 2.96 and 1 at 2.98 Å).", "Formation energy: −0.868 eV per atom, from hcp Er (space group P6_3/mmc) and fcc Au (space group Fm-3m).", "Magnetism: no moments. No lower state came from starting with parallel spins. Er's 4f moment is left out, since its 4f electrons are held in the core.", "Band gap (revPBE+D3): none, so it is a metal. The density of states at the Fermi level, averaged over about 0.1 eV, is 0.33 per eV per atom."]}, "run_times": {"this_calculation": ["Our DFT code, revPBE+D3 single point, 4 runs (3 atoms): from 2 s (512 k-points, light settings) to 7 s (512 k-points, spin-polarised, light settings) on 4 vCPUs (Intel Xeon), summing to 15 s.", "Our DFT code, revPBE+D3 relaxation, 2 runs (3 atoms): 13 s (600 k-points, 6 steps) and 39 s (3,888 k-points, 4 steps) on 4 vCPUs (Intel Xeon).", "Our DFT code, revPBE+D3 single point with band energies (3 atoms, 864 k-points, bands at 336 k-points): 9 s on 4 vCPUs (Intel Xeon).", "s-dftd3, D3 dispersion energies at several volumes (3 atoms): 1 s on 4 vCPUs (Intel Xeon).", "Together these used 5.1 vCPU-minutes."]}}